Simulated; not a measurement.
{"formula": "Zr2CoSn2", "space_group": "C2/m", "property": "orbital make-up of the electronic states", "method": {"name": "r²SCAN, with Löwdin's projections of the states", "program": "our DFT code", "known_error": "In our tests on 61 crystals, our DFT code and VASP agreed within 0.05 eV on a centre and 1 point on a share nine times in ten, but another choice of orbitals often changes a share by 10 to 60% of itself, and typically moves a centre by 0.1 eV, or by 0.3 for an early metal's d and 0.7 for a metal's p."}, "notes": ["Our DFT code projects the states on free atoms' orbitals, made orthogonal by Löwdin's method, and our own script averages over energy, so counts and shares are approximate.", "A shell's centre is the mean energy of the middle 80% of its filled states, over all its element's atoms, and its marks are the means around their 10% and 90% points. Its count includes its share of the bonds, so a formally empty shell has one too.", "Energies are from the Fermi level, and states are counted down to −12 eV, or −17 for Zr 4d, Sn 5s and Sn 5p. A shell may have gaps between its marks, so its centre is a mean and needn't be a level. Weight in a distant band can pull a mark far out, and the centre too.", "Densities of states are of both spins, and are converged to about 5%, except beside narrow peaks and in dips. Those at the Fermi level are averaged over about 0.1 eV, so beside a steep edge they take in its tail.", "The rest of the states lies in shells that aren't named, such as most elements' outer s, or in no orbital, as between the atoms. Most metals' empty p shells aren't projected on, so their neighbours' counts and shares take in part of that weight.", "These states are calculated without spin–orbit coupling, which would split Sn 5p.", "The remaining notes are on the crystal's structure and ground state.", "r²SCAN puts the magnetic metals Cr, Fe and Co too low in energy beside many of their compounds, so one that has been made can seem unstable, most of all where that element is among its competing phases.", "r²SCAN can give a metal moments that are too large, or that the real one lacks, and can choose the wrong order."], "caution": "The crystal's structure or ground state is in some doubt; see the notes after the results.", "values": {"filled_shells": {"Zr 4d": {"electrons_per_atom": 3.1, "centre_eV": -1.95, "lower_mark_eV": -5.4, "upper_mark_eV": -0.4}, "Co 3d": {"electrons_per_atom": 7.9, "centre_eV": -2.04, "lower_mark_eV": -3.4, "upper_mark_eV": -0.7}, "Sn 5s": {"electrons_per_atom": 1.3, "centre_eV": -8.09, "lower_mark_eV": -9.9, "upper_mark_eV": -4.3}, "Sn 5p": {"electrons_per_atom": 3.0, "centre_eV": -3.13, "lower_mark_eV": -6.1, "upper_mark_eV": -1.1}}, "states_at_the_fermi_level_per_eV_per_atom": 0.39, "mean_states_per_eV_per_atom_in_ranges_from_the_fermi_level": {"−1.5 to 0 eV": 0.87, "−0.3 to 0 eV": 0.5, "0 to 0.3 eV": 0.49, "0 to 1.5 eV": 0.61}, "shares_at_the_fermi_level_percent": {"Zr 4d": 51, "Co 3d": 28, "Sn 5p": 14, "Sn 5s": 1, "the rest": 6}, "states_at_the_fermi_level_per_eV_per_atom_of_its_element": {"Zr 4d": 0.5, "Co 3d": 0.55, "Sn 5s": 0.011, "Sn 5p": 0.13}}, "structure": {"cell": {"a": 10.417, "b": 4.132, "c": 10.452, "beta": 116.37}, "sites": [["Zr", "4i", 0.0148, 0, 0.1733], ["Zr", "4i", 0.1825, 0, 0.6273], ["Co", "4i", 0.2846, 0, 0.1863], ["Sn", "4i", 0.3397, 0, 0.9507], ["Sn", "4i", 0.4567, 0, 0.6145]], "relaxed_in": "r²SCAN", "starting_structure": "a calculated one from the Alexandria database"}, "ground_state": {"method": "r²SCAN", "program": "our DFT code", "energy_above_hull_meV_per_atom": 75, "magnetic_order": "antiferromagnetic"}, "notes_on_the_results": {"notes": ["Within 1.5 eV of the Fermi level the density of states, per eV and atom and averaged over about 0.1 eV, is highest (1.42) at −1.45 eV. Within 1.5 eV of the Fermi level it is lowest (0.39) at the Fermi level.", "The remaining notes are on the crystal's structure and ground state.", "A non-collinear magnetic order, of which none was calculated, is likely to be lower."]}, "run_times": {"this_property": ["Our DFT code, r²SCAN single point with density of states (20 atoms, 324 k-points, 1,792-point k-mesh for the density of states, spin-polarised): 5.1 min on 16 vCPUs (AMD EPYC)."]}}